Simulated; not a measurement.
{"title": "The residual resistivity of amorphous PtAl", "composition, at.%": {"Pt": 50.0, "Al": 50.0}, "the perfect crystal": "PtAl (B20), P2_13 (198)", "series": ["The residual resistivity of amorphous Pt–Al", "The residual resistivity of PtAl (B20) as it loses its order", "The residual resistivity of amorphous aluminides"], "method": "The Kubo–Greenwood formula, summed by our own script on the levels and velocities of plane-wave PAW DFT in VASP 6.6.1, in r²SCAN, PBEsol and LDA, all on structures that PBEsol relaxed at 400 eV on 2×2×2 k-points. Each method has one self-consistent run on each cell, on 8 other inequivalent k-points, at 400 eV, with a Gaussian smearing of 0.1 eV and the PBE PAW datasets Al and Pt. The runs have no spin, and no moments were tried. A periodic cell conducts perfectly by itself, so each one's conductivity, as a mean over directions, was summed with an added scattering rate η of 0.1 to 0.5 eV (a Lorentzian's half width), and fitted to 1/(ρ + aη) + cη. The result is the cells' mean ρ, and the extrapolation is our own. The atoms are at rest, so it leaves out phonons, as well as grain boundaries, surfaces, spin–orbit coupling and localisation beyond the cell.", "structures found by": "Three glasses of 140 atoms in a cube were quenched on the learned potential PET-MAD-XS, which has no spin, with every mass set to 40 u. Each random packing was held at 3200 K for 4 ps, cooled to 960 K at a fixed volume, in 20 ps, and then further at zero pressure. The learned potential PET-MAD relaxed its atoms, and PBEsol then relaxed those and its volume. That is a far faster quench than any real one, and a deposited film may be less dense, differently ordered, partly crystalline or of several phases.", "our tests": "We haven't tested the size of the glass's cell, or the speed of its quench.", "lab check": "This method missed its lab check on glasses. r²SCAN (or PBEsol, for one with moments) was off by a factor of 1.5 on average, where our limit for passing is 1.35, against the measured resistivities of 14 amorphous alloys of transition metals with Si, Al or N. It was too low for 12 of them, and sevenfold too low for the richest in Si. It also put two of Ti with Si in the wrong order, among three pairs that differ only in composition. All were of two elements, only one had N, and none had Cu, Ru, Rh, Ir, B, C, O or two transition metals.", "results": {"r²SCAN": {"the residual resistivity, in µΩ·cm": 134, "the same from each cell alone, µΩ·cm": [137, 131, 133], "the same from η of 0.2 to 0.6 eV, µΩ·cm": 139, "states at the Fermi level, per eV and atom": 0.28, "energy over the perfect crystal, eV per atom": 0.224}, "PBEsol": {"the residual resistivity, in µΩ·cm": 132, "the same from each cell alone, µΩ·cm": [135, 129, 131], "the same from η of 0.2 to 0.6 eV, µΩ·cm": 137, "states at the Fermi level, per eV and atom": 0.3, "the perfect crystal's states there": 0.12, "energy over the perfect crystal, eV per atom": 0.221}, "LDA": {"the residual resistivity, in µΩ·cm": 130, "the same from each cell alone, µΩ·cm": [133, 128, 129], "the same from η of 0.2 to 0.6 eV, µΩ·cm": 135, "states at the Fermi level, per eV and atom": 0.3, "the perfect crystal's states there": 0.12, "energy over the perfect crystal, eV per atom": 0.222}}, "the methods' range, as % of their mean": 3, "each element's rough share of the states at the Fermi level within the atoms' spheres, in r²SCAN, %": {"Pt": 86, "Al": 14}, "the relaxed cells, in PBEsol": {"density, g/cm³": 12.1, "the perfect crystal's density, g/cm³": 12.8, "swelling over the perfect crystal with as many atoms, % by volume (unsure by 0.5 points or more)": 5.6, "shortest and typical distance from an atom of the first element to the nearest of the second, Å": {"Al–Al": [2.59, 2.78], "Al–Pt": [2.35, 2.49], "Pt–Pt": [2.65, 2.78]}}, "the first cell": {"vectors, Å": [[12.885, 0.0, 0.0], [0.0, 12.885, 0.0], [0.0, 0.0, 12.885]], "atoms, Å": [["Al", 9.01, 11.72, 10.27], ["Al", 1.02, 2.15, 5.81], ["Al", 0.63, 0.62, 2.59], ["Al", 11.5, 7.23, 2.3], ["Al", 11.88, 12.2, 0.6], ["Al", 3.74, 4.24, 12.62], ["Al", 5.46, 5.46, 1.56], ["Al", 6.74, 12.86, 9.19], ["Al", 11.3, 10.28, 10.86], ["Al", 9.75, 10.35, 3.61], ["Al", 12.03, 0.2, 5.4], ["Al", 8.7, 7.32, 4.85], ["Al", 1.24, 4.34, 3.93], ["Al", 5.33, 9.53, 5.91], ["Al", 2.6, 12.88, 5.12], ["Al", 12.02, 4.61, 5.53], ["Al", 10.25, 8.39, 0.04], ["Al", 9.35, 2.68, 12.26], ["Al", 8.27, 9.76, 6.69], ["Al", 9.69, 5.57, 11.44], ["Al", 4.98, 3.79, 7.97], ["Al", 4.33, 12.74, 11.2], ["Al", 1.57, 8.74, 6.63], ["Al", 8.3, 7.79, 9.54], ["Al", 11.48, 4.19, 0.39], ["Al", 1.07, 5.59, 1.06], ["Al", 9.93, 3.46, 4.12], ["Al", 7.48, 4.87, 4.5], ["Al", 5.71, 2.21, 12.19], ["Al", 5.45, 6.11, 11.58], ["Al", 2.86, 10.22, 4.38], ["Al", 0.7, 10.59, 2.44], ["Al", 3.52, 6.09, 6.92], ["Al", 7.61, 11.98, 4.69], ["Al", 3.21, 11.03, 0.43], ["Al", 5.22, 1.04, 6.72], ["Al", 8.55, 0.25, 6.99], ["Al", 2.57, 6.79, 3.05], ["Al", 3.01, 4.8, 9.76], ["Al", 7.72, 3.95, 10.02], ["Al", 4.44, 5.07, 4.45], ["Al", 2.51, 1.93, 8.26], ["Al", 12.28, 5.62, 10.15], ["Al", 5.32, 10.88, 2.45], ["Al", 5.46, 8.12, 3.12], ["Al", 11.19, 0.66, 10.61], ["Al", 9.66, 2.92, 8.39], ["Al", 1.19, 10.99, 11.57], ["Al", 8.14, 4.13, 1.88], ["Al", 0.38, 8.12, 10.85], ["Al", 7.62, 7.24, 12.84], ["Al", 7.57, 11.59, 0.76], ["Al", 12.22, 11.15, 7.36], ["Al", 1.99, 10.13, 8.92], ["Al", 7.33, 5.65, 7.42], ["Al", 11.25, 9.08, 6.05], ["Al", 1.03, 0.89, 10.87], ["Al", 0.39, 8.21, 4.17], ["Al", 3.34, 7.69, 10.42], ["Al", 6.21, 10.63, 11.43], ["Al", 9.37, 0.18, 2.18], ["Al", 1.28, 4.54, 7.52], ["Al", 1.08, 3.4, 12.16], ["Al", 3.03, 1.96, 1.17], ["Al", 12.48, 1.66, 8.31], ["Al", 4.95, 1.74, 3.88], ["Al", 8.28, 2.73, 5.98], ["Al", 4.85, 10.65, 8.7], ["Al", 4.86, 8.66, 0.01], ["Al", 12.01, 6.76, 7.42], ["Pt", 10.71, 7.8, 10.3], ["Pt", 1.59, 5.85, 11.43], ["Pt", 10.17, 11.31, 5.83], ["Pt", 2.89, 12.17, 2.71], ["Pt", 12.01, 6.62, 12.58], ["Pt", 3.79, 8.48, 7.92], ["Pt", 5.26, 3.91, 10.52], ["Pt", 9.49, 4.99, 6.12], ["Pt", 6.6, 8.04, 7.65], ["Pt", 6.67, 0.08, 2.68], ["Pt", 1.54, 6.79, 8.63], ["Pt", 7.35, 9.52, 4.3], ["Pt", 12.3, 2.31, 3.98], ["Pt", 10.13, 10.07, 8.56], ["Pt", 0.91, 3.28, 9.71], ["Pt", 10.58, 12.88, 8.28], ["Pt", 4.94, 12.14, 4.72], ["Pt", 9.88, 10.7, 1.1], ["Pt", 5.38, 2.98, 1.62], ["Pt", 0.85, 8.02, 1.77], ["Pt", 2.82, 12.44, 9.29], ["Pt", 3.56, 7.82, 5.03], ["Pt", 0.03, 11.88, 9.61], ["Pt", 12.41, 9.76, 0.15], ["Pt", 8.75, 1.42, 10.13], ["Pt", 3.22, 10.94, 6.73], ["Pt", 3.08, 3.56, 6.18], ["Pt", 7.16, 2.26, 8.07], ["Pt", 9.57, 7.62, 7.25], ["Pt", 1.23, 6.26, 5.63], ["Pt", 9.33, 8.32, 2.5], ["Pt", 12.08, 1.71, 12.65], ["Pt", 9.47, 0.83, 4.61], ["Pt", 5.82, 3.34, 5.7], ["Pt", 3.16, 4.46, 2.36], ["Pt", 11.57, 12.04, 3.17], ["Pt", 0.44, 10.54, 5.1], ["Pt", 7.33, 10.33, 9.1], ["Pt", 11.2, 6.93, 4.83], ["Pt", 5.04, 6.17, 8.89], ["Pt", 6.94, 9.24, 1.32], ["Pt", 9.63, 5.95, 1.0], ["Pt", 8.45, 9.45, 11.61], ["Pt", 11.06, 3.45, 10.68], ["Pt", 2.12, 8.78, 12.43], ["Pt", 10.23, 2.54, 1.87], ["Pt", 4.74, 0.11, 0.73], ["Pt", 0.69, 3.16, 1.66], ["Pt", 7.48, 2.53, 3.59], ["Pt", 1.13, 0.03, 7.07], ["Pt", 3.79, 10.26, 10.91], ["Pt", 6.86, 0.1, 11.69], ["Pt", 6.0, 8.24, 10.6], ["Pt", 12.68, 8.99, 8.52], ["Pt", 1.52, 0.05, 0.32], ["Pt", 9.41, 5.44, 9.0], ["Pt", 7.36, 4.64, 12.44], ["Pt", 11.63, 4.84, 2.94], ["Pt", 2.48, 2.05, 3.72], ["Pt", 4.77, 1.49, 9.2], ["Pt", 6.17, 6.85, 5.2], ["Pt", 7.35, 6.52, 2.59], ["Pt", 3.13, 2.18, 11.33], ["Pt", 9.6, 0.07, 12.41], ["Pt", 10.95, 2.31, 6.38], ["Pt", 3.56, 6.59, 0.47], ["Pt", 6.43, 11.72, 6.94], ["Pt", 7.7, 1.8, 0.89], ["Pt", 11.78, 4.34, 8.04], ["Pt", 3.4, 9.17, 2.19]]}, "run_times": ["melting and quenching, on the learned potential PET-MAD-XS, 3 runs (140 atoms): 1,059 to 1,144 s each on 4 vCPUs (AMD EPYC, Intel Xeon).", "relaxations with the learned potential PET-MAD, and not DFT, 4 runs (140 to 192 atoms): 26 to 38 s each on 4 vCPUs (AMD EPYC, Intel Xeon).", "PBEsol relaxation, in VASP, 6 runs (140 to 192 atoms): 502 to 1,772 s each on 32 vCPUs (AMD EPYC, Intel Xeon).", "r²SCAN single point with optical matrix elements, in VASP, 6 runs (140 to 192 atoms): 507 to 2,272 s each on 32 vCPUs (AMD EPYC, Intel Xeon).", "PBEsol single point with optical matrix elements, in VASP, 6 runs (140 to 192 atoms): 399 to 1,160 s each on 32 vCPUs (AMD EPYC).", "LDA single point with optical matrix elements, in VASP, 6 runs (140 to 192 atoms): 397 to 1,235 s each on 32 vCPUs (AMD EPYC, Intel Xeon)."]}